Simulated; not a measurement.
{"series": "Responses to fields and strains: ZrO2 with 2 Gd on cation sites and 1 anion vacancy, in a cell of 32 formula units, as a (001) film", "what_changes": "the strain", "about": "These values are gathered from the members' own records, and the series may have further members that aren't given here. A pair of members is compared in the methods that have both. The methods disagree on it if two put it in opposite orders, each by more than any stated margin, and it's otherwise too close to tell if one is within that margin. Signs are counted likewise. A percentage is null where the mean size is within the margin. Agreement between methods doesn't show that they're right.", "quantities": [{"quantity": "the polar phase's static permittivity normal to the film", "methods_and_checks": ["DFT, for one domain at 0 K, from structures that the learned potential PET-MAD proposed. Each functional has its own relaxations. Against measurements, the static permittivity of stress-free cells in r²SCAN+rVV10 had errors of −31 to +145% (8 values) in HfO2 and its alloys and −11 to +27% (6 values) in ZrO2 and its alloys."], "members": [{"member": "-3%", "r²SCAN+rVV10": 35.3, "r²SCAN": 39.1, "PBEsol": 36.4}, {"member": "-2%", "note": "In LDA the polar cell lies 35% of the way from the pure phase to the tetragonal phase, so its piezoelectric constants can be far from an undistorted one's.", "r²SCAN+rVV10": 41.4, "r²SCAN": 36.1, "PBEsol": 44.7, "LDA": 75.4}, {"member": "-1%", "r²SCAN+rVV10": 33.2, "r²SCAN": 32.4, "PBEsol": 33.4, "LDA": 67.2}, {"member": "0%", "r²SCAN+rVV10": 31.4, "r²SCAN": 31.6, "PBEsol": 31.5, "LDA": 34.1}, {"member": "1%", "r²SCAN+rVV10": 31.1, "r²SCAN": 31.8, "PBEsol": 31.3, "LDA": 30.7}, {"member": "2%", "r²SCAN+rVV10": 31.9, "r²SCAN": 33.0, "PBEsol": 32.0, "LDA": 30.1}, {"member": "3%", "r²SCAN+rVV10": 33.7, "r²SCAN": 35.6, "PBEsol": 33.6, "LDA": 30.7}], "agreement": {"margin": 0.4, "all methods": {"on_each_member's_sign": {"agree": 7, "disagree": 0}, "on_each_pair's_order": {"agree": 13, "disagree": 6, "too_close_to_tell": 2}}, "r²SCAN against r²SCAN+rVV10": {"on_each_member's_sign": {"agree": 7, "disagree": 0}, "on_each_pair's_order": {"agree": 18, "disagree": 2, "too_close_to_tell": 1}, "mean_difference": 0.229, "mean_absolute_difference_as_percent_of_the_mean_size": 5.8, "mean_absolute_difference_in_changes_between_members_as_percent_of_their_mean_size": 83.0}, "PBEsol against r²SCAN+rVV10": {"on_each_member's_sign": {"agree": 7, "disagree": 0}, "on_each_pair's_order": {"agree": 19, "disagree": 0, "too_close_to_tell": 2}, "mean_difference": 0.7, "mean_absolute_difference_as_percent_of_the_mean_size": 2.1, "mean_absolute_difference_in_changes_between_members_as_percent_of_their_mean_size": 30.4}, "LDA against r²SCAN+rVV10": {"on_each_member's_sign": {"agree": 6, "disagree": 0}, "on_each_pair's_order": {"agree": 9, "disagree": 4, "too_close_to_tell": 2}, "mean_difference": 10.9, "mean_absolute_difference_as_percent_of_the_mean_size": 37.4, "mean_absolute_difference_in_changes_between_members_as_percent_of_their_mean_size": 495.0}}}, {"quantity": "the polar phase's e33, in C/m²", "methods_and_checks": ["DFT, for one domain at 0 K, from structures that the learned potential PET-MAD proposed. Each functional has its own relaxations. Signs are for an axis along the polarisation, as counted from the fluorite structure. This quantity wasn't checked against measurements in HfO2 or ZrO2."], "members": [{"member": "-3%", "r²SCAN+rVV10": 0.27, "r²SCAN": 0.75, "PBEsol": 0.37}, {"member": "-2%", "note": "In LDA the polar cell lies 35% of the way from the pure phase to the tetragonal phase, so its piezoelectric constants can be far from an undistorted one's.", "r²SCAN+rVV10": -0.09, "r²SCAN": -0.03, "PBEsol": 0.12, "LDA": 2.37}, {"member": "-1%", "r²SCAN+rVV10": -0.84, "r²SCAN": -0.62, "PBEsol": -0.76, "LDA": 0.8}, {"member": "0%", "r²SCAN+rVV10": -1.24, "r²SCAN": -1.03, "PBEsol": -1.16, "LDA": -1.32}, {"member": "1%", "r²SCAN+rVV10": -1.58, "r²SCAN": -1.39, "PBEsol": -1.49, "LDA": -1.68}, {"member": "2%", "r²SCAN+rVV10": -1.9, "r²SCAN": -1.75, "PBEsol": -1.82, "LDA": -1.98}, {"member": "3%", "r²SCAN+rVV10": -2.22, "r²SCAN": -2.15, "PBEsol": -2.16, "LDA": -2.27}], "agreement": {"margin": 0.015, "all methods": {"on_each_member's_sign": {"agree": 5, "disagree": 2}, "on_each_pair's_order": {"agree": 21, "disagree": 0}}, "r²SCAN against r²SCAN+rVV10": {"on_each_member's_sign": {"agree": 7, "disagree": 0}, "on_each_pair's_order": {"agree": 21, "disagree": 0}, "mean_difference": 0.197, "mean_absolute_difference_as_percent_of_the_mean_size": 17.0, "mean_absolute_difference_in_changes_between_members_as_percent_of_their_mean_size": 13.7}, "PBEsol against r²SCAN+rVV10": {"on_each_member's_sign": {"agree": 6, "disagree": 1}, "on_each_pair's_order": {"agree": 21, "disagree": 0}, "mean_difference": 0.1, "mean_absolute_difference_as_percent_of_the_mean_size": 8.6, "mean_absolute_difference_in_changes_between_members_as_percent_of_their_mean_size": 4.2}, "LDA against r²SCAN+rVV10": {"on_each_member's_sign": {"agree": 4, "disagree": 2}, "on_each_pair's_order": {"agree": 15, "disagree": 0}, "mean_difference": 0.632, "mean_absolute_difference_as_percent_of_the_mean_size": 56.0, "mean_absolute_difference_in_changes_between_members_as_percent_of_their_mean_size": 127.0}}}, {"quantity": "the polar phase's d33 with its plane clamped, in pm/V", "methods_and_checks": ["DFT, for one domain at 0 K, from structures that the learned potential PET-MAD proposed. Each functional has its own relaxations. Signs are for an axis along the polarisation, as counted from the fluorite structure. This quantity wasn't checked against measurements in HfO2 or ZrO2."], "members": [{"member": "-3%", "r²SCAN+rVV10": 0.48, "r²SCAN": 1.58, "PBEsol": 0.74}, {"member": "-2%", "note": "In LDA the polar cell lies 35% of the way from the pure phase to the tetragonal phase, so its piezoelectric constants can be far from an undistorted one's.", "r²SCAN+rVV10": -0.45, "r²SCAN": -0.22, "PBEsol": 0.06, "LDA": 5.17}, {"member": "-1%", "r²SCAN+rVV10": -2.2, "r²SCAN": -1.64, "PBEsol": -2.06, "LDA": 2.01}, {"member": "0%", "r²SCAN+rVV10": -3.32, "r²SCAN": -2.76, "PBEsol": -3.2, "LDA": -3.51}, {"member": "1%", "r²SCAN+rVV10": -4.41, "r²SCAN": -3.87, "PBEsol": -4.3, "LDA": -4.67}, {"member": "2%", "r²SCAN+rVV10": -5.55, "r²SCAN": -5.08, "PBEsol": -5.5, "LDA": -5.79}, {"member": "3%", "note": "Its own record lists a doubt. The polar phase's softest strain has a modulus of 40 GPa in r²SCAN+rVV10, 21 GPa in r²SCAN, 38 GPa in PBEsol and 56 GPa in LDA, so the constants d that involve it are uncertain.", "r²SCAN+rVV10": -6.81, "r²SCAN": -7.2, "PBEsol": -6.94, "LDA": -7.02}], "agreement": {"margin": 0.05, "all methods": {"on_each_member's_sign": {"agree": 5, "disagree": 2}, "on_each_pair's_order": {"agree": 21, "disagree": 0}}, "r²SCAN against r²SCAN+rVV10": {"on_each_member's_sign": {"agree": 7, "disagree": 0}, "on_each_pair's_order": {"agree": 21, "disagree": 0}, "mean_difference": 0.439, "mean_absolute_difference_as_percent_of_the_mean_size": 16.6, "mean_absolute_difference_in_changes_between_members_as_percent_of_their_mean_size": 15.2}, "PBEsol against r²SCAN+rVV10": {"on_each_member's_sign": {"agree": 6, "disagree": 1}, "on_each_pair's_order": {"agree": 21, "disagree": 0}, "mean_difference": 0.151, "mean_absolute_difference_as_percent_of_the_mean_size": 5.7, "mean_absolute_difference_in_changes_between_members_as_percent_of_their_mean_size": 6.9}, "LDA against r²SCAN+rVV10": {"on_each_member's_sign": {"agree": 4, "disagree": 2}, "on_each_pair's_order": {"agree": 15, "disagree": 0}, "mean_difference": 1.49, "mean_absolute_difference_as_percent_of_the_mean_size": 47.2, "mean_absolute_difference_in_changes_between_members_as_percent_of_their_mean_size": 99.6}}}, {"quantity": "the monoclinic phase's static permittivity normal to the film, with its long axis (when stress-free) along the film's normal and its twofold axis in the film's plane", "methods_and_checks": ["DFT, for one domain at 0 K, from structures that the learned potential PET-MAD proposed. Each functional has its own relaxations. Against measurements, the static permittivity of stress-free cells in r²SCAN+rVV10 had errors of −31 to +145% (8 values) in HfO2 and its alloys and −11 to +27% (6 values) in ZrO2 and its alloys."], "members": [{"member": "-3%", "note": "In r²SCAN+rVV10, r²SCAN and LDA the monoclinic cell lies 25 to 35% of the way from the pure phase to the tetragonal phase, so its permittivity can be far from an undistorted one's.", "r²SCAN+rVV10": 16.6, "r²SCAN": 16.5, "PBEsol": 16.9, "LDA": 16.7}, {"member": "-2%", "r²SCAN+rVV10": 16.1, "r²SCAN": 16.4, "PBEsol": 16.7, "LDA": 15.8}, {"member": "-1%", "r²SCAN+rVV10": 16.2, "r²SCAN": 16.6, "PBEsol": 16.8, "LDA": 15.9}, {"member": "0%", "r²SCAN+rVV10": 16.5, "r²SCAN": 16.9, "PBEsol": 17.1, "LDA": 16.1}, {"member": "1%", "r²SCAN+rVV10": 16.9, "r²SCAN": 17.4, "PBEsol": 17.6, "LDA": 16.4}], "agreement": {"margin": 0.2, "all methods": {"on_each_member's_sign": {"agree": 5, "disagree": 0}, "on_each_pair's_order": {"agree": 4, "disagree": 2, "too_close_to_tell": 4}}, "r²SCAN against r²SCAN+rVV10": {"on_each_member's_sign": {"agree": 5, "disagree": 0}, "on_each_pair's_order": {"agree": 6, "disagree": 0, "too_close_to_tell": 4}, "mean_difference": 0.3, "mean_absolute_difference_as_percent_of_the_mean_size": 2.1, "mean_absolute_difference_in_changes_between_members_as_percent_of_their_mean_size": 65.0}, "PBEsol against r²SCAN+rVV10": {"on_each_member's_sign": {"agree": 5, "disagree": 0}, "on_each_pair's_order": {"agree": 6, "disagree": 0, "too_close_to_tell": 4}, "mean_difference": 0.56, "mean_absolute_difference_as_percent_of_the_mean_size": 3.4, "mean_absolute_difference_in_changes_between_members_as_percent_of_their_mean_size": 40.0}, "LDA against r²SCAN+rVV10": {"on_each_member's_sign": {"agree": 5, "disagree": 0}, "on_each_pair's_order": {"agree": 6, "disagree": 1, "too_close_to_tell": 3}, "mean_difference": -0.28, "mean_absolute_difference_as_percent_of_the_mean_size": 1.9, "mean_absolute_difference_in_changes_between_members_as_percent_of_their_mean_size": 65.0}}}, {"quantity": "the tetragonal phase's static permittivity normal to the film, with its fourfold axis in the film's plane", "methods_and_checks": ["DFT, for one domain at 0 K, from structures that the learned potential PET-MAD proposed. Each functional has its own relaxations. Against measurements, the static permittivity of stress-free cells in r²SCAN+rVV10 had errors of −31 to +145% (8 values) in HfO2 and its alloys and −11 to +27% (6 values) in ZrO2 and its alloys."], "members": [{"member": "-2%", "r²SCAN+rVV10": 42.3, "r²SCAN": 47.7, "PBEsol": 44.5, "LDA": 36.4}, {"member": "-1%", "r²SCAN+rVV10": 50.9, "r²SCAN": 58.5, "PBEsol": 54.3, "LDA": 43.4}, {"member": "0%", "r²SCAN+rVV10": 61.3, "r²SCAN": 74.1, "PBEsol": 66.1, "LDA": 50.6}, {"member": "1%", "note": "In r²SCAN and PBEsol the tetragonal cell has distorted with the cell's own period, and only 0 to 23% of the Hf and Zr that could have eight bonds keep them. That can halve its permittivity. The other methods are in a less distorted form.", "r²SCAN+rVV10": 77.9, "r²SCAN": 43.8, "PBEsol": 22.0, "LDA": 60.3}, {"member": "2%", "note": "In every method the tetragonal cell has distorted with the cell's own period, and only 8 to 23% of the Hf and Zr that could have eight bonds keep them. That can halve its permittivity.", "r²SCAN+rVV10": 34.1, "r²SCAN": 32.6, "PBEsol": 32.4, "LDA": 38.4}, {"member": "3%", "note": "In every method the tetragonal cell has distorted with the cell's own period, and only 8 to 11% of the Hf and Zr that could have eight bonds keep them. That can halve its permittivity.", "r²SCAN+rVV10": 30.3, "PBEsol": 30.9, "LDA": 29.2}], "agreement": {"margin": 0.5, "all methods": {"on_each_member's_sign": {"agree": 6, "disagree": 0}, "on_each_pair's_order": {"agree": 9, "disagree": 6}}, "PBEsol against r²SCAN+rVV10": {"on_each_member's_sign": {"agree": 6, "disagree": 0}, "on_each_pair's_order": {"agree": 10, "disagree": 5}, "mean_difference": -7.77, "mean_absolute_difference_as_percent_of_the_mean_size": 23.1, "mean_absolute_difference_in_changes_between_members_as_percent_of_their_mean_size": 97.6}, "LDA against r²SCAN+rVV10": {"on_each_member's_sign": {"agree": 6, "disagree": 0}, "on_each_pair's_order": {"agree": 14, "disagree": 1}, "mean_difference": -6.42, "mean_absolute_difference_as_percent_of_the_mean_size": 15.9, "mean_absolute_difference_in_changes_between_members_as_percent_of_their_mean_size": 42.6}, "r²SCAN against r²SCAN+rVV10": {"on_each_member's_sign": {"agree": 5, "disagree": 0}, "on_each_pair's_order": {"agree": 7, "disagree": 3}, "mean_difference": -1.96, "mean_absolute_difference_as_percent_of_the_mean_size": 23.0, "mean_absolute_difference_in_changes_between_members_as_percent_of_their_mean_size": 96.5}}}, {"quantity": "the monoclinic phase's static permittivity normal to the film, with its long axis (when stress-free) in the film's plane and its twofold axis in the film's plane", "methods_and_checks": ["DFT, for one domain at 0 K, from structures that the learned potential PET-MAD proposed. Each functional has its own relaxations. Against measurements, the static permittivity of stress-free cells in r²SCAN+rVV10 had errors of −31 to +145% (8 values) in HfO2 and its alloys and −11 to +27% (6 values) in ZrO2 and its alloys."], "members": [{"member": "2%", "r²SCAN+rVV10": 21.7, "r²SCAN": 22.2, "PBEsol": 22.7, "LDA": 21.4}, {"member": "3%", "r²SCAN+rVV10": 21.6, "r²SCAN": 22.1, "PBEsol": 22.6, "LDA": 21.3}], "agreement": {"margin": 0.2, "all methods": {"on_each_member's_sign": {"agree": 2, "disagree": 0}, "on_each_pair's_order": {"agree": 0, "disagree": 0, "too_close_to_tell": 1}}, "r²SCAN against r²SCAN+rVV10": {"on_each_member's_sign": {"agree": 2, "disagree": 0}, "on_each_pair's_order": {"agree": 0, "disagree": 0, "too_close_to_tell": 1}, "mean_difference": 0.5, "mean_absolute_difference_as_percent_of_the_mean_size": 2.3, "mean_absolute_difference_in_changes_between_members_as_percent_of_their_mean_size": null}, "PBEsol against r²SCAN+rVV10": {"on_each_member's_sign": {"agree": 2, "disagree": 0}, "on_each_pair's_order": {"agree": 0, "disagree": 0, "too_close_to_tell": 1}, "mean_difference": 1.0, "mean_absolute_difference_as_percent_of_the_mean_size": 4.6, "mean_absolute_difference_in_changes_between_members_as_percent_of_their_mean_size": null}, "LDA against r²SCAN+rVV10": {"on_each_member's_sign": {"agree": 2, "disagree": 0}, "on_each_pair's_order": {"agree": 0, "disagree": 0, "too_close_to_tell": 1}, "mean_difference": -0.3, "mean_absolute_difference_as_percent_of_the_mean_size": 1.4, "mean_absolute_difference_in_changes_between_members_as_percent_of_their_mean_size": null}}}]}